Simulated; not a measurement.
{"formula": "Sn6TeSe2S3", "space_group": "C2/m", "property": "electric field gradients and quadrupole couplings", "method": {"name": "r²SCAN+rVV10", "program": "dft", "known_error": "In our tests on 74 crystals, 83 quadrupole couplings of various elements lay typically 10% from the measured ones, and within 25% four times in five, though small ones can be far off."}, "notes": ["The gradients are for atoms at rest. Vzz is the tensor's principal value of largest size. A coupling is the size of eQVzz/h, for the isotope's tabulated quadrupole moment Q (Stone, IAEA, INDC(NDS)-0833, 2021). A site's number counts its element's sites in the structure's order.", "Spin–orbit coupling is left out, which can move the gradients at and beside Sn and Te. In our tests it moved some heavy elements' by next to nothing, and Bi's in Bi₂Se₃ by over half."], "caution": "Some of these results are doubtful; see the notes after them.", "structure": {"cell": {"a": 18.108, "b": 4.148, "c": 8.672, "beta": 99.57}, "sites": [["Sn", "4i", 0.1618, 0, 0.5805], ["Sn", "4i", 0.1778, 0, 0.0723], ["Sn", "4i", 0.5019, 0, 0.2712], ["Te", "2a", 0, 0, 0], ["Se", "4i", 0.3236, 0, 0.7163], ["S", "2c", 0, 0, 0.5], ["S", "4i", 0.3522, 0, 0.228]], "relaxed_in": "r²SCAN+rVV10", "starting_structure": "a calculated one from the Alexandria database"}, "values": {"sites": {"Sn1": {"Vzz_1e21_V_per_m2": -4.46, "asymmetry": 0.58}, "Sn2": {"Vzz_1e21_V_per_m2": 9.03, "asymmetry": 0.73}, "Sn3": {"Vzz_1e21_V_per_m2": -1.91, "asymmetry": 0.08}, "Te": {"Vzz_1e21_V_per_m2": -13.0, "asymmetry": 0.43}, "Se": {"Vzz_1e21_V_per_m2": -5.46, "asymmetry": 0.67}, "S1": {"Vzz_1e21_V_per_m2": -1.24, "asymmetry": 0.52, "Vzz_axis": "at 67° to its shortest bond (to Sn)", "isotope": "33S", "quadrupole_coupling_size_MHz": 2.08, "highest_NQR_line_MHz": 1.08}, "S2": {"Vzz_1e21_V_per_m2": 2.49, "asymmetry": 0.79, "Vzz_axis": "along b", "isotope": "33S", "quadrupole_coupling_size_MHz": 4.18, "highest_NQR_line_MHz": 2.3}}}, "ground_state": {"method": "r²SCAN+rVV10", "program": "dft", "energy_above_hull_meV_per_atom": 65, "magnetic_order": "none"}, "notes_on_the_results": {"notes": ["At S1, a coarser mesh of k-points changes the gradient by 6%.", "By Löwdin's projections, S1's p orbital along the axis of Vzz holds 1.55 electrons, and the two across it 1.52 each on average; S2's p orbital along the axis of Vzz holds 1.49 electrons, and the two across it 1.56 each on average. These counts move charge from anions to cations, so they compare only between sites with like neighbours, and to about 0.03 electron. In our tests an imbalance of under 0.2 electron followed the gradient poorly.", "At Sn1, Sn2, Sn3, Te and Se, a coarser mesh of k-points may change the gradient by up to a quarter, or by 0.04 × 10²¹ V/m² where it is small.", "The remaining notes are on the crystal's structure and ground state.", "The ground state's bands, in r²SCAN+rVV10, touch or overlap only slightly, and that functional can close a real gap."]}, "run_times": {"this_property": ["r²SCAN+rVV10 single point with electric field gradients, 2 runs (12 atoms): 18 s (288 k-points) and 32 s (648 k-points) on 16 vCPUs (AMD EPYC).", "r²SCAN+rVV10 single point (12 atoms, 288 k-points): 25 s on 16 vCPUs (AMD EPYC).", "Together these used 20 vCPU-minutes."]}}